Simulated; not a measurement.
{"formula": "C15H17F2NO2", "space_group": "P2_1", "property": "electric field gradients and quadrupole couplings", "method": {"name": "r²SCAN+rVV10", "program": "dft", "known_error": "In our tests on 74 crystals, 83 quadrupole couplings of various elements lay typically 10% from the measured ones, and within 25% four times in five, though small ones can be far off."}, "notes": ["The gradients are for atoms at rest. Vzz is the tensor's principal value of largest size. A coupling is the size of eQVzz/h, for the isotope's tabulated quadrupole moment Q (Stone, IAEA, INDC(NDS)-0833, 2021). A site's number counts its element's sites in the structure's order.", "Our tests had no ²H, and no ¹⁴N in a molecule. Where water or a CH₃, NH₃ or NH₄ group turns, a measured coupling is an average, and can be far smaller.", "The remaining notes are on the crystal's structure and ground state.", "In a crystal of molecules, the gap in r²SCAN+rVV10 was typically 35 to 45% narrower than by G₀W₀ in our tests."], "caution": "Some of these results are doubtful; see the notes after them.", "values": {"sites": {"C1": {"Vzz_1e21_V_per_m2": 2.43, "asymmetry": 0.64}, "C2": {"Vzz_1e21_V_per_m2": 2.51, "asymmetry": 0.16}, "C3": {"Vzz_1e21_V_per_m2": 2.73, "asymmetry": 0.51}, "C4": {"Vzz_1e21_V_per_m2": 2.46, "asymmetry": 0.09}, "C5": {"Vzz_1e21_V_per_m2": 2.25, "asymmetry": 0.3}, "C6": {"Vzz_1e21_V_per_m2": 2.81, "asymmetry": 0.13}, "C7": {"Vzz_1e21_V_per_m2": 1.89, "asymmetry": 0.29}, "C8": {"Vzz_1e21_V_per_m2": 2.09, "asymmetry": 0.19}, "C9": {"Vzz_1e21_V_per_m2": 4.21, "asymmetry": 0.81}, "C10": {"Vzz_1e21_V_per_m2": 2.13, "asymmetry": 0.36}, "C11": {"Vzz_1e21_V_per_m2": 0.63, "asymmetry": 0.14}, "C12": {"Vzz_1e21_V_per_m2": 4.22, "asymmetry": 0.81}, "C13": {"Vzz_1e21_V_per_m2": 3.8, "asymmetry": 0.21}, "C14": {"Vzz_1e21_V_per_m2": 2.04, "asymmetry": 0.31}, "C15": {"Vzz_1e21_V_per_m2": 4.01, "asymmetry": 0.21}, "H1": {"Vzz_1e21_V_per_m2": 2.54, "asymmetry": 0.06, "isotope": "2H", "quadrupole_coupling_size_MHz": 0.176, "highest_NQR_line_MHz": 0.134}, "H2": {"Vzz_1e21_V_per_m2": 2.85, "asymmetry": 0.07, "isotope": "2H", "quadrupole_coupling_size_MHz": 0.197, "highest_NQR_line_MHz": 0.151}, "H3": {"Vzz_1e21_V_per_m2": 2.88, "asymmetry": 0.04, "isotope": "2H", "quadrupole_coupling_size_MHz": 0.199, "highest_NQR_line_MHz": 0.152}, "H4": {"Vzz_1e21_V_per_m2": 2.89, "asymmetry": 0.06, "isotope": "2H", "quadrupole_coupling_size_MHz": 0.2, "highest_NQR_line_MHz": 0.153}, "H5": {"Vzz_1e21_V_per_m2": 2.72, "asymmetry": 0.07, "isotope": "2H", "quadrupole_coupling_size_MHz": 0.188, "highest_NQR_line_MHz": 0.144}, "H6": {"Vzz_1e21_V_per_m2": 3.54, "asymmetry": 0.14, "isotope": "2H", "quadrupole_coupling_size_MHz": 0.245, "highest_NQR_line_MHz": 0.192}, "H7": {"Vzz_1e21_V_per_m2": 2.51, "asymmetry": 0.06, "isotope": "2H", "quadrupole_coupling_size_MHz": 0.173, "highest_NQR_line_MHz": 0.133}, "H8": {"Vzz_1e21_V_per_m2": 2.83, "asymmetry": 0.03, "isotope": "2H", "quadrupole_coupling_size_MHz": 0.196, "highest_NQR_line_MHz": 0.148}, "H9": {"Vzz_1e21_V_per_m2": 2.78, "asymmetry": 0.02, "isotope": "2H", "quadrupole_coupling_size_MHz": 0.192, "highest_NQR_line_MHz": 0.145}, "H10": {"Vzz_1e21_V_per_m2": 2.87, "asymmetry": 0.07, "isotope": "2H", "quadrupole_coupling_size_MHz": 0.198, "highest_NQR_line_MHz": 0.152}, "H11": {"Vzz_1e21_V_per_m2": 2.71, "asymmetry": 0.07, "isotope": "2H", "quadrupole_coupling_size_MHz": 0.187, "highest_NQR_line_MHz": 0.144}, "H12": {"Vzz_1e21_V_per_m2": 2.64, "asymmetry": 0.07, "isotope": "2H", "quadrupole_coupling_size_MHz": 0.182, "highest_NQR_line_MHz": 0.14}, "H13": {"Vzz_1e21_V_per_m2": 2.83, "asymmetry": 0.01, "isotope": "2H", "quadrupole_coupling_size_MHz": 0.196, "highest_NQR_line_MHz": 0.147}, "H14": {"Vzz_1e21_V_per_m2": 2.56, "asymmetry": 0.05, "isotope": "2H", "quadrupole_coupling_size_MHz": 0.177, "highest_NQR_line_MHz": 0.135}, "H15": {"Vzz_1e21_V_per_m2": 2.76, "asymmetry": 0.06, "isotope": "2H", "quadrupole_coupling_size_MHz": 0.191, "highest_NQR_line_MHz": 0.146}, "H16": {"Vzz_1e21_V_per_m2": 2.74, "asymmetry": 0.05, "isotope": "2H", "quadrupole_coupling_size_MHz": 0.189, "highest_NQR_line_MHz": 0.145}, "H17": {"Vzz_1e21_V_per_m2": 2.6, "asymmetry": 0.09, "isotope": "2H", "quadrupole_coupling_size_MHz": 0.18, "highest_NQR_line_MHz": 0.139}, "O1": {"Vzz_1e21_V_per_m2": -16.7, "asymmetry": 0.95, "isotope": "17O", "quadrupole_coupling_size_MHz": 10.3, "highest_NQR_line_MHz": 2.76}, "O2": {"Vzz_1e21_V_per_m2": -18.5, "asymmetry": 0.88, "isotope": "17O", "quadrupole_coupling_size_MHz": 11.4, "highest_NQR_line_MHz": 3.08}, "N": {"Vzz_1e21_V_per_m2": -12.1, "asymmetry": 0.1, "Vzz_axis": "at 74° to its shortest bond (to C)", "isotope": "14N", "quadrupole_coupling_size_MHz": 5.97, "highest_NQR_line_MHz": 4.62}, "F1": {"Vzz_1e21_V_per_m2": 27.9, "asymmetry": 0.16}, "F2": {"Vzz_1e21_V_per_m2": 28.0, "asymmetry": 0.15}}}, "structure": {"cell": {"a": 7.509, "b": 7.497, "c": 11.363, "beta": 93.56}, "sites": [["C", "2a", 0.0175, -0.0132, 0.1323], ["C", "2a", 0.0372, 0.2973, 0.2063], ["C", "2a", 0.0953, 0.4406, 0.7863], ["C", "2a", 0.0997, 0.1627, 0.133], ["C", "2a", 0.1144, 0.4658, 0.2068], ["C", "2a", 0.1286, 0.7639, 0.7271], ["C", "2a", 0.1365, 0.5661, 0.6886], ["C", "2a", 0.239, 0.2001, 0.0606], ["C", "2a", 0.2524, 0.5, 0.1348], ["C", "2a", 0.2761, 0.4403, 0.5182], ["C", "2a", 0.2895, 0.8168, 0.8088], ["C", "2a", 0.3126, 0.3686, 0.0614], ["C", "2a", 0.3834, 0.9568, 0.364], ["C", "2a", 0.4465, 0.4448, 0.701], ["C", "2a", 0.4465, 0.4485, 0.4541], ["H", "2a", 0.0278, 0.5527, 0.6194], ["H", "2a", 0.0538, 0.8929, 0.0651], ["H", "2a", 0.0671, 0.5707, 0.2626], ["H", "2a", 0.1522, 0.3075, 0.7865], ["H", "2a", 0.1692, 0.505, 0.4647], ["H", "2a", 0.2241, 0.8506, 0.5806], ["H", "2a", 0.2358, 0.2996, 0.5299], ["H", "2a", 0.2801, 0.9589, 0.8284], ["H", "2a", 0.2953, 0.7418, 0.8914], ["H", "2a", 0.2901, 0.0988, 0.0037], ["H", "2a", 0.2751, 0.8856, 0.3158], ["H", "2a", 0.3445, 0.097, 0.374], ["H", "2a", 0.4125, 0.794, 0.7649], ["H", "2a", 0.418, 0.3024, 0.7162], ["H", "2a", 0.4336, 0.3698, 0.3733], ["H", "2a", 0.4671, 0.5082, 0.7871], ["H", "2a", 0.4756, 0.5874, 0.4328], ["O", "2a", 0.1199, 0.8744, 0.6257], ["O", "2a", 0.4057, 0.8743, 0.477], ["N", "2a", 0.3024, 0.5321, 0.6309], ["F", "2a", 0.3298, 0.6616, 0.1341], ["F", "2a", 0.4429, 0.4087, 0.9901]], "relaxed_in": "r²SCAN+rVV10", "starting_structure": "a measured one from the Crystallography Open Database"}, "ground_state": {"method": "r²SCAN+rVV10", "program": "dft", "energy_above_hull_meV_per_atom": 253, "magnetic_order": "none"}, "notes_on_the_results": {"notes": ["Among the atoms of N, Vzz lies along 2 different directions.", "By Löwdin's projections, N's p orbital along the axis of Vzz holds 1.71 electrons, and the two across it 1.13 each on average. These counts move charge from anions to cations, so they compare only between sites with like neighbours, and to about 0.03 electron. In our tests such counts followed large changes of a gradient, but not always those of about 10%.", "Where the asymmetry is near 1, Vzz's sign and axis say little.", "The remaining notes are on the crystal's structure and ground state.", "Its volume ends 7% smaller than in the measured structure from which it began. The calculation leaves out thermal and zero-point expansion."]}, "run_times": {"this_property": ["r²SCAN+rVV10 single point with electric field gradients (74 atoms, 75 k-points): 52 s on 16 vCPUs (Intel Xeon).", "r²SCAN+rVV10 single point (74 atoms, 75 k-points): 73 s on 16 vCPUs (Intel Xeon).", "Together these used 33 vCPU-minutes."]}}